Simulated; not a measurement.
{"film": "amorphous Ga–Zn oxide (Ga:Zn = 5:1)", "defect": "one added H", "method": "Plane-wave PAW DFT in VASP 6.6.1, with the potentials In_d, Ga_d_GW, Zn, O and H, at 450 eV, in a periodic amorphous cell of about 72 metal atoms, made self-consistent at the one k-point (¼, ¼, ¼). Each run begins with a rough one in PBEsol, which in a charged cell gives a BRMIX warning, as it starts from neutral atoms. Every run is a single point at a structure that r²SCAN relaxed in our DFT code, in a cell that a learned potential had quenched. A defect's structure is a minimum from a search about one site. It needn't be the lowest there, nor its charge the stable one. The cell has one defect for about 100 O, and a uniform background cancels any charge. Its O are matched to the perfect film's by the least movement, which also names any vacant site, and a distance from the defect is from the nearest of that site and its H. r²SCAN and LAK are meta-GGAs, and HSE06 is a screened hybrid. A quadrupole coupling, as NMR sees it, is C_Q = eQV_zz/h, where V_zz is the largest principal value in size of the electric field gradient at the nucleus, with the atoms at rest and no spin. η is that tensor's asymmetry, from 0 to 1, and near 1 the sign of C_Q means little. Q is 2.85783 for ²H, −25.58 for ¹⁷O, 772 for ¹¹⁵In, 107 for ⁷¹Ga and 122 for ⁶⁷Zn, in mb (Pyykkö, Mol. Phys. 116, 1328, 2018), the last good to 8%. The cores are frozen, so their polarisation is left out. The atoms described are any H, any hydroxyl's O, the nearest metal to any H on metal and, where electrons are trapped, the nearby metal or pair of metals whose spheres gain most s electrons in r²SCAN. Beside an H, those must also match the metals that hold the electrons in our DFT code. If that leaves no O or no metal, the most changed one is added, which is that within 4 Å whose 1s level the defect moves most, up or down. In, Ga and Zn count as bonded to O within 2.65, 2.35 and 2.5 Å, and to H within 2.45, 2.2 and 2.25, and H to O within 1.3.", "film's_making": "The film is modelled by 8 cubic, periodic and stoichiometric cells of 174 atoms, with no surface and no hydrogen of their own. A learned potential cooled each from a melt, at 10 K/ps from 1,900 to 700 K, at no pressure. r²SCAN relaxed the cells to zero pressure, though a cube keeps a shear stress of about 1 GPa, and aged them: it put a vacancy (neutral, and +2) or a proton at each O, or a hydride beside each metal atom, relaxed, undid that and relaxed again, and kept any form that was over 0.04 eV lower with no O–O or metal–metal bond. A wider search can still find lower ones. A sputtered or ALD film isn't made so, and its structure may differ.", "known_errors": "Against PySCF's r²SCAN with all electrons in 11 small molecules, the gradients at In, Ga and Zn were on average 10 to 12% too small with the usual potentials, and 2 to 4% with semicore ones, which free the next s and p shells. With either they were about 4% too small at O, and 3% too large at H. In four cells of amorphous InGaZnO₄, semicore potentials raised In's by 10%, Ga's by 9% and Zn's by 4%. No value here is corrected for that. In five defects' cells with the usual potentials, a cutoff of 600 eV or four k-points moved an element's in r²SCAN by under 1% on average. No larger cell was tried, and no second code has repeated a film.", "lab_check": "Against seven measured couplings of Zn, Ga and O in crystalline oxides and hydroxides, r²SCAN's median miss was 20%, which misses our bar of 15%, LAK's 20% and HSE06's 18%. r²SCAN's were 20 to 26% too small at three Ga, 43% at the one Zn, and up to 17% too large at three O. With semicore potentials, which we tried afterwards, its median miss was 18%. We found none at In or H, or in a film.", "series": "Quadrupole couplings: added H atoms in amorphous Ga–Zn oxide (Ga:Zn = 5:1)", "cell": {"name": "cell 8, site 161", "atoms_with_no_defect": "Ga60 Zn12 O102", "side_Å": 12.8, "film's_density_g/cm³": 5.2}, "charge": "+1", "hydrogen_is": "a hydroxyl", "atoms_within_4_Å_of_the_defect_or_described_below,_by_their_numbers_in_this_cell,_xyz_in_Å": "H 174: 0.00 0.00 0.00; O 148: -0.67 0.12 0.78; O 152: 0.86 -0.13 -1.18; Ga 9: -1.59 1.69 0.22; Zn 71: 0.31 -0.95 2.11; Ga 57: -0.05 -0.90 -2.57; Ga 13: 2.48 0.61 -1.48; O 170: -1.67 1.99 -1.57; O 161: 2.28 -0.55 1.97; O 157: -1.21 -2.27 -1.91; O 101: -0.63 3.11 0.83; O 108: 0.51 -2.91 1.60; O 172: 2.54 2.39 -0.76; Ga 30: -2.87 -1.89 -1.22; O 124: -3.20 1.52 1.07; O 163: -1.03 0.29 -3.67; Zn 65: -3.40 -0.29 1.74; O 99: 2.06 2.29 2.29; Ga 58: 0.35 3.11 2.39; O 80: -3.60 -1.65 0.44", "nuclei": [{"nucleus": "²H of atom 174", "is": "a hydroxyl's H", "neighbours_(and_how_many_O_each_metal_has)": "nearest O at 1.032 and 1.47 Å; its O has Ga at 1.90 Å (4 O), Zn at 1.97 Å (4 O)", "C_Q_MHz": {"r²SCAN": 0.131, "LAK": 0.127, "HSE06": 0.13}, "η": {"r²SCAN": 0.18, "LAK": 0.19, "HSE06": 0.18}}, {"nucleus": "¹⁷O of atom 148", "is": "a hydroxyl's O", "neighbours_(and_how_many_O_each_metal_has)": "Ga at 1.90 Å (4 O), Zn at 1.97 Å (4 O); H at 1.032 Å", "from_the_defect_Å": 1.03, "in_the_perfect_film": "Ga at 1.88 Å (4 O), Ga at 1.98 Å (4 O), Zn at 2.00 Å (4 O)", "moved_from_there_Å": 0.84, "in_the_perfect_film_in_r²SCAN": {"C_Q_MHz": 5.39, "η": 0.33}, "C_Q_MHz": {"r²SCAN": 5.93, "LAK": 5.67, "HSE06": 6.12}, "η": {"r²SCAN": 0.19, "LAK": 0.1, "HSE06": 0.2}}, {"nucleus": "⁶⁷Zn of atom 65", "is": "the most changed metal within 4 Å", "neighbours": "O at 1.89, 1.95, 2.03 and 2.08 Å; nearest metal Ga at 2.99 Å", "from_the_defect_Å": 3.84, "in_the_perfect_film": "O at 1.88, 1.98, 2.04 and 2.19 Å; nearest metal Ga at 2.94 Å", "moved_from_there_Å": 0.36, "in_the_perfect_film_in_r²SCAN": {"C_Q_MHz": 31.8, "η": 0.69}, "C_Q_MHz": {"r²SCAN": 18.4, "LAK": 18.6, "HSE06": 18.8}, "η": {"r²SCAN": 0.9, "LAK": 0.9, "HSE06": 0.92}}], "other_atoms_within_4_Å": {"columns": "the atom (and its neighbours), its distance from the defect in Å, C_Q in MHz in the perfect film in r²SCAN, the same here in r²SCAN, LAK and HSE06, and η here in r²SCAN", "rows": ["O 152 (Ga2, was Ga2Zn) 1.47 5.76 -5.45 -5.15 -5.64 0.96", "Ga 9 (4 O) 2.33 9.9 11.7 11.8 12.2 0.75", "Zn 71 (4 O) 2.34 22.6 -16.2 -16.4 -16.8 0.17", "Ga 57 (4 O) 2.73 8.7 10.6 10.6 11.1 0.44", "Ga 13 (4 O) 2.95 20.9 22.0 22.0 22.9 0.61", "O 170 (Ga3) 3.04 5.05 5.65 5.28 5.85 0.46", "O 161 (Ga2Zn) 3.06 5.13 4.23 3.93 4.37 0.18", "O 157 (Ga3) 3.21 6.64 6.48 6.01 6.69 0.17", "O 101 (Ga3) 3.28 5.65 5.43 4.98 5.68 0.21", "O 108 (Ga2Zn) 3.36 5.69 6.16 5.78 6.33 0.59", "O 172 (Ga3) 3.57 5.50 5.65 5.24 5.90 0.21", "Ga 30 (4 O) 3.65 -26.0 20.4 20.4 21.0 0.97", "O 124 (Ga2Zn) 3.71 -2.81 4.49 4.18 4.68 0.57", "O 163 (Ga2Zn2) 3.82 3.51 3.34 3.21 3.43 0.73", "O 99 (Ga3) 3.84 4.34 4.47 4.19 4.66 0.46", "Ga 58 (5 O) 3.94 -16.5 -17.3 -17.3 -18.0 0.54", "O 80 (Ga2Zn) 3.98 4.77 5.65 5.25 5.82 0.25"]}, "run_times": ["r²SCAN ground state, with core levels and field gradients, in VASP, 2 runs (174 to 175 atoms): 378 to 838 s each on 16 vCPUs (Intel Xeon).", "LAK ground state, with core levels and field gradients, in VASP (175 atoms): 797 s on 16 vCPUs (Intel Xeon).", "HSE06 ground state, with core levels and field gradients, in VASP (175 atoms): 2,278 s on 16 vCPUs (Intel Xeon)."]}